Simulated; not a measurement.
{"formula": "Cs3NaPb4", "space_group": "Cmcm", "property": "band gap", "method": {"name": "HSE06, without phonons or spin–orbit coupling, but for the values that name the coupling", "program": "dft"}, "notes": ["HSE06's band edges were sought on its k-mesh, at points where the ground state's bands lie at or near their edges, and where its own levels pointed to a narrower gap. So a place that symmetry doesn't fix is usually taken from those bands, and is only rough.", "The change that spin–orbit coupling makes to the gap is from HSE06 made self-consistent with it.", "In our tests on 16 gaps under 4 eV, HSE06 with the coupling was 0.2 eV narrower than measured on average, and it can be 1 eV narrower in an ionic crystal.", "Coordinates of k are in the reciprocal axes of the conventional cell."], "values": {"band_gap_eV": 0.89, "gap_type": "indirect", "valence_top_at": "near k = (0.47, 0, 0)", "conduction_bottom_at": "zone-boundary point k = (0, 1, 0)", "least_direct_gap_eV": 1.1, "least_direct_gap_at": "zone-boundary point k = (0.5, 0.5, 0)", "band_gap_with_spin_orbit_eV": 0.83, "least_direct_gap_with_spin_orbit_eV": 0.99}, "structure": {"cell": {"a": 7.416, "b": 17.507, "c": 11.175}, "sites": [["Cs", "4c", 0, 0.2373, 0.25], ["Cs", "8f", 0, 0.3885, 0.5548], ["Na", "4a", 0, 0, 0], ["Pb", "8f", 0, 0.1715, 0.6137], ["Pb", "8g", 0.2179, 0.9528, 0.25]], "relaxed_in": "r²SCAN", "starting_structure": "a measured one from the Crystallography Open Database"}, "ground_state": {"method": "r²SCAN", "program": "dft", "energy_above_hull_meV_per_atom": 0, "band_gap_eV": 0.77, "band_gap_with_spin_orbit_eV": 0.71, "magnetic_order": "none"}, "notes_on_the_results": {"on_the_method": {"known_error": "In our tests on 27 semiconductors to which it gave under 1 eV, HSE06 missed the measured gap by 0.2 eV on average."}}, "run_times": {"this_property": ["HSE06 single point with band energies (16 atoms, 18 k-points, bands at 7 k-points): 53 s on 32 vCPUs (AMD EPYC).", "HSE06 single point with band energies (16 atoms, 6 k-points, bands at 4 k-points): 29 s on 16 vCPUs (AMD EPYC).", "HSE06+SOC single point with band energies (16 atoms, 6 k-points, bands at 4 k-points): 2.8 min on 32 vCPUs (AMD EPYC).", "Together these used 2.1 vCPU-hours."]}}